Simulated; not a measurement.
{"formula": "Cs2NaLaF6", "space_group": "Fm-3m", "property": "relaxed structure and formation energy", "method": {"name": "r²SCAN", "program": "dft", "known_error": "On oxides and halides in our tests, it missed measured formation enthalpies by 0.07 eV per atom and volumes by 1% on average. Its competing phases and elements may have used any of our builds. Put on one zero, their energies agreed within 0.13 meV per atom in nine of ten, but about one magnetic run in fifty ended in another state."}, "notes": ["A learned potential took the relaxation's first steps, and DFT finished it. No distortion of lower symmetry was looked for, except any that an order of spins or orbitals brings, so the crystal may be unstable against one.", "The hull is built from a list of measured and predicted phases of these elements, in the same method. Most of those were relaxed by a learned potential and then loosely by DFT, which in a few left the potential's cell as it was.", "The formation energy is relative to bcc Cs, bcc Na, double hcp La and F₂ molecules.", "Our list of phases has no other structure of this formula, so none was compared.", "The gap of a halide in r²SCAN is typically 25 to 35% too narrow, by our tests."], "structure": {"cell": {"a": 9.247}, "sites": [["Cs", "8c", 0.25, 0.25, 0.25], ["Na", "4a", 0, 0, 0], ["La", "4b", 0.5, 0.5, 0.5], ["F", "24e", 0.2492, 0, 0]], "relaxed_in": "r²SCAN", "before_relaxation": {"source": "a calculated one from the Alexandria database", "space_group": "Fm-3m", "cell": {"a": 9.394}, "sites": [["Cs", "8c", 0.25, 0.25, 0.25], ["Na", "4a", 0, 0, 0], ["La", "4b", 0.5, 0.5, 0.5], ["F", "24e", 0.2524, 0, 0]]}}, "values": {"formation_energy_eV_per_atom": -3.538, "energy_above_hull_meV_per_atom": 21, "cohesive_energy_eV_per_atom": 4.7, "band_gap_eV": 7.63, "gap_is_direct": false, "least_direct_gap_eV": 7.67, "density_g_per_cm3": 4.55, "volume_Å3_per_atom": 19.77, "magnetic_order": "none", "dimensions_of_bonding": 3, "is_polar": false, "nearest_neighbours_Å": {"Na–F": 2.3, "La–F": 2.32, "Cs–F": 3.27}, "neighbours": {"Cs": "12 F at 3.27 Å [CsF₁₂ cuboctahedron]", "Na": "6 F at 2.30 Å [NaF₆ octahedron]", "La": "6 F at 2.32 Å [LaF₆ octahedron]", "F": "1 Na at 2.30 Å, 1 La at 2.32 Å and 4 Cs at 3.27 Å"}, "lowest_mixture_of_other_formulas": [{"formula": "Cs2LaF5", "space_group": "Pnma", "share_of_atoms": 0.8, "formation_energy_eV_per_atom": -3.711, "structure_is_from": "Alexandria"}, {"formula": "NaF", "space_group": "Fm-3m", "share_of_atoms": 0.2, "formation_energy_eV_per_atom": -2.951, "structure_is_from": "the Materials Project"}], "energy_above_that_mixture_meV_per_atom": 21}, "notes_on_the_results": {"notes": ["Through its 6 F, Na shares corners with 6 La. Through its 6 F, La shares corners with 6 Na. That count leaves out Cs.", "The relaxed crystal is itself among the listed phases, one built by analogy with a form of Cs₂NaPrF₆.", "No moments survive from a start with parallel spins.", "The band gap is indirect, from a point near k = (0.64, 0.64, 0) to Γ. The least direct gap lies at a point near k = (0.63, 0.63, 0). Here k is in the reciprocal axes of the conventional cell."]}, "run_times": {"relaxation_and_ground_state": ["The learned potential PET-MAD, first guess at the structure, which DFT may not use (10 atoms): 16 s on 4 vCPUs (AMD EPYC).", "r²SCAN single point, 2 runs (10 atoms): 4 s (4×4×4 k-mesh, spin-polarised) and 5 s (6×6×6 k-mesh) on 4 vCPUs (AMD EPYC).", "r²SCAN relaxation (10 atoms, 4×4×4 k-mesh, 4 steps): 6 s on 4 vCPUs (AMD EPYC).", "r²SCAN single point with band energies, 2 runs (10 atoms, 4×4×4 k-mesh): 5 s (bands at 14 k-points) and 7 s (bands at 33 k-points) on 4 vCPUs (AMD EPYC).", "Together these used 2.9 vCPU-minutes."]}}